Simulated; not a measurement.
{"formula": "Cr3B7O13F", "space_group": "F-43c", "property": "piezoelectric response", "method": {"name": "r²SCAN+U (U = 1 eV on Cr), from the Berry phases and stresses of strained cells, the Born charges and the vibrations at Γ, at 0 K", "program": "dft", "known_error": "In our tests of r²SCAN on three crystals like wurtzite, d₃₃ was 2 to 20% from the measured one, and a soft crystal's coefficients, or those whose electrons' and atoms' parts largely cancel, can be much further off; none of those tests was on a magnet."}, "notes": ["The remaining notes are on the crystal's structure and ground state.", "In our tests on oxides, the gap in r²SCAN with a U missed measured ones by 0.5 eV on average, and was about as often too wide as too narrow.", "r²SCAN+U can choose the wrong magnetic order, or give one to a crystal that really has none."], "caution": "The crystal's structure or ground state is in some doubt; see the notes after the results.", "structure": {"cell": {"a": 12.074}, "sites": [["Cr", "24c", 0, 0.25, 0.25], ["B", "24d", 0.25, 0, 0], ["B", "32e", 0.0801, 0.0801, 0.0801], ["O", "8a", 0, 0, 0], ["O", "96h", 0.0188, 0.0969, 0.1799], ["F", "8b", 0.25, 0.25, 0.25]], "relaxed_in": "r²SCAN+U (U = 1 eV on Cr)", "starting_structure": "a calculated one from the Alexandria database"}, "values": {"largest_longitudinal_e_C_per_m2": null, "largest_longitudinal_d_pC_per_N": null, "largest_shear_d_pC_per_N": null, "size_of_hydrostatic_d_pC_per_N": null, "largest_longitudinal_g_mV_m_per_N": null, "largest_thickness_coupling_k2_percent": null, "largest_shear_thickness_coupling_k2_percent": null, "largest_clamped_film_e31f_C_per_m2": null, "largest_harvesting_figure_GPa": null, "e_C_per_m2": null, "d_pC_per_N": null}, "ground_state": {"method": "r²SCAN+U", "program": "dft", "energy_above_hull_meV_per_atom": 7, "magnetic_order": "antiferromagnetic", "kind_of_order_is_decided_in_this_method": false}, "notes_on_the_results": {"notes": ["No reliable coefficients were found. A vibration at Γ is imaginary, at 141i cm⁻¹, so in r²SCAN+U the crystal would distort, unless zero-point motion or heat holds it. The response to a strain is given only at a minimum. That vibration's kinetic energy is 66% F and 33% Cr. Moving the atoms along the vibration at 141i cm⁻¹ would lower the space group to R3c or Iba2, or further, depending on how its components are combined.", "The remaining notes are on the crystal's structure and ground state.", "The lowest calculated mixture of competing phases rests on the fitted energy of Cr, with which that metal's compounds are usually off by 0.1 eV for each of its atoms, and seldom by over 0.3. Alloys and other metal-rich compounds of Cr are left out in r²SCAN+U, and one of them might lower the mixture.", "The magnetic order is undecided, since the lowest states are too close to rank with confidence.", "The gap depends on the order: in r²SCAN+U and on the same k-points, another state, with a net moment of 4.0 μB per formula unit, has a gap that is 0.36 eV narrower."]}, "run_times": {"this_property": ["r²SCAN+U finite-difference Γ-point phonons with their ground state (48 atoms, 50 k-points, spin-polarised): 96 min on 16 vCPUs (Intel Xeon).", "r²SCAN+U single point with Berry-phase polarisation, 49 runs (48 atoms, 4×4×4 k-mesh, spin-polarised): 37 s to 2.5 min each on 16 vCPUs, summing to 78 min.", "HSE06 single point (48 atoms, 2×2×2 k-mesh, spin-polarised): 20 min on 16 vCPUs (Intel Xeon).", "HSE06 DFPT permittivity and Born charges with their ground state (48 atoms, 2×2×2 k-mesh, further k-points of its own for the field's response, spin-polarised): 16 min on 32 vCPUs (Intel Xeon).", "Together these used 60 vCPU-hours."]}}